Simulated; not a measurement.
{"material": "amorphous SiO₂/largely crystalline HfO₂ with an oxide layer of 75% Nb and 25% La", "family": "dipole layers between amorphous silica and largely crystalline hafnia", "design": {"dopant": "Nb", "codopant": "La", "share": 25}, "added_cations_1e14_per_cm2": {"La": 1.81, "Nb": 5.44}, "method": "Learned potentials made this structure. NEP89 quenched the two films, and PET-MAD relaxed them, and then, with every mass set to 25 u, melted the middle of the stack at 5000 K, held it at 3200 K for 4.5 ps, cooled it to 1400 K in 9 ps and then to 100 K, and relaxed it. r²SCAN at 500 eV (PAW, Γ point, dipole correction) then relaxed it for up to 12 steps, towards 0.12 eV/Å. Atoms tagged 0 stayed where the potentials put them, and those tagged 2 moved as one body. The undoped stacks' and crystalline oxides' values were calculated beforehand in the DFT code, with the same PAW files. A threshold shift is the vacuum step of a blank, which is the same stack with a layer of HfO₂, less this stack's.", "check_against_measurements": "This method missed its check: for six elements, differences between mean shifts were 0.32 V off, where 0.25 was allowed and predicting no change gives 0.44. That supports a large change's direction, and not its size. The other quantities are unchecked. No measured shift was compared for Nb.", "limits": "There is no silicon channel, gate metal or fixed charge, and the layer was put at the interface by hand. The potentials have no explicit long-range electrostatics. PET-MAD's energies favour large dipoles more than r²SCAN's do, so it probably exaggerates differences between layers. The slab's free faces can set its gap. The melt's height is fixed by an assumed volume for each oxide, which the added thickness mostly repeats.", "note": "This is one small glass. Its step scatters from glass to glass by 0.6 to 1.2 V, depending on the layer, so only the mean of many is a prediction. A state's shares are as the DFT code divides it among the atoms, and another division would give other shares.", "zero_of_the_shifts": "The blank only adds HfO₂ to HfO₂, which should shift nothing, yet its vacuum step lies 0.26 ± 0.05 V from that of the stack with no layer, for an unknown cause. So the zero of these shifts is unsure by about that much, and those from the blank were mostly more negative than the measured ones. This layer's mean shift is negative from the blank and positive from the stack with no layer, so the calculation doesn't show which way it moves a threshold.", "threshold_shift_of_all_cells_V": {"mean": -0.256, "standard_error": 0.071, "cells": 127, "mean_from_the_stack_with_no_layer": 0.009}, "r2SCAN": {"vacuum_step_hafnia_less_silica_eV": -1.349, "slab_gap_eV": 3.64, "highest_filled_state_shares": {"Si": 0.0, "O": 0.94, "Hf": 0.0, "La": 0.01, "Nb": 0.04}, "lowest_empty_state_shares": {"Si": 0.0, "O": 0.33, "Hf": 0.04, "La": 0.03, "Nb": 0.6}, "threshold_shift_V": -0.195, "largest_force_left_eV_per_angstrom": 0.106, "dopants": {"La": {"effective_coordination_number": 4.79, "oxygen_bond_angstrom": 2.373, "share_of_its_oxygens_on_Si": 0.18, "share_of_its_oxygens_on_Hf": 0.18}, "Nb": {"effective_coordination_number": 4.01, "oxygen_bond_angstrom": 1.882, "share_of_its_oxygens_on_Si": 0.04, "share_of_its_oxygens_on_Hf": 0.43}}, "Si_O_Si_bridges": 47, "oxygens_on_one_Si": 2, "O_O_bonds": 0}, "structure_from_the_learned_potentials": {"cell_angstrom": [10.5, 10.5, 30.0], "elements": "Si O Si Si Si O O O O Si O O Si O O O O O Si O O Si O O Si Si O Si O Si O O O O Si O O Si O Si O O O Si Si O Si Si Si O Si O O O Si O O O O O O O O Si O O O O O Si O O Hf O Hf O O O O O O Hf O O O Hf Hf O Hf O O Hf Hf Hf O O Hf O Hf O O Hf Hf Hf O Hf O O O Hf O O Hf Hf Hf O O O O O O Hf O O Hf O O O O O O O O O O Hf O O Hf Hf O O O O O O La Nb O O O O O O O O La O Nb O O O Nb O Nb Nb Nb O O O", "tags": "00001001110001000001110011011001110110111000011011000011100110111100100022121212221221212222211121112112212222112212212112211122222111111211111111111111111111111111111111", "positions_angstrom": [[8.664, 9.329, 6.337], [10.185, 8.838, 6.276], [7.684, 6.596, 6.19], [7.259, 2.282, 8.616], [7.849, 8.904, 11.709], [2.057, 10.131, 6.258], [5.978, 1.662, 7.822], [2.738, 5.454, 11.296], [4.404, 7.433, 12.029], [2.796, 2.378, 9.177], [9.453, 3.037, 5.343], [3.985, 9.291, 7.733], [4.941, 5.082, 6.363], [10.012, 10.314, 9.511], [10.035, 4.465, 7.592], [1.264, 8.725, 8.322], [8.048, 9.364, 7.857], [1.68, 3.224, 8.389], [7.469, 8.053, 8.657], [3.925, 9.939, 12.817], [3.577, 7.315, 9.582], [2.366, 10.132, 13.408], [6.226, 5.941, 5.847], [8.746, 0.332, 5.727], [5.269, 4.366, 9.282], [3.958, 6.386, 10.873], [8.416, 2.32, 7.501], [9.156, 0.761, 10.534], [4.155, 3.207, 9.436], [5.539, 1.998, 6.276], [4.389, 0.881, 6.006], [0.407, 6.243, 12.199], [9.945, 7.55, 9.905], [7.881, 1.444, 9.828], [3.386, 0.126, 7.048], [2.242, 1.91, 10.602], [0.516, 4.845, 10.052], [2.026, 5.938, 6.211], [8.472, 10.379, 11.698], [4.824, 8.989, 11.879], [6.749, 3.71, 9.197], [6.88, 1.986, 5.354], [7.811, 8.13, 5.589], [4.512, 8.522, 9.034], [0.859, 4.606, 8.506], [10.154, 1.821, 11.204], [1.156, 2.057, 11.779], [1.22, 8.806, 6.7], [1.212, 5.009, 11.515], [5.2, 5.398, 10.526], [9.922, 4.499, 5.963], [8.8, 5.603, 5.568], [1.813, 5.718, 7.812], [5.887, 7.891, 8.516], [10.371, 7.608, 11.542], [1.144, 3.602, 12.308], [6.39, 9.033, 12.487], [4.932, 5.23, 7.967], [3.539, 5.602, 5.745], [0.973, 8.804, 11.107], [4.91, 0.177, 16.544], [0.9, 5.006, 5.447], [4.786, 9.481, 10.337], [0.331, 8.914, 9.596], [7.553, 8.305, 10.25], [9.017, 7.989, 12.38], [4.967, 3.49, 6.052], [1.839, 7.519, 5.958], [1.587, 8.749, 13.453], [8.409, 1.913, 5.93], [7.998, 6.759, 7.805], [3.024, 1.074, 8.291], [6.246, 5.236, 23.131], [7.358, 3.486, 22.84], [4.59, 10.466, 20.543], [10.079, 10.484, 22.643], [8.649, 1.659, 20.846], [7.688, 1.737, 24.654], [6.482, 5.675, 17.328], [4.88, 1.734, 24.606], [10.078, 3.479, 22.639], [3.582, 10.483, 24.23], [0.724, 7.053, 19.067], [2.11, 10.483, 22.838], [7.36, 10.488, 22.841], [1.923, 8.757, 19.225], [0.994, 1.733, 23.12], [6.006, 5.332, 20.804], [0.996, 8.734, 23.122], [2.438, 8.734, 24.652], [2.437, 1.736, 24.646], [8.834, 3.484, 24.228], [0.996, 5.232, 23.121], [9.779, 3.426, 20.576], [7.194, 7.133, 15.094], [9.536, 1.879, 16.97], [6.247, 8.738, 23.129], [8.308, 6.898, 18.86], [9.791, 6.971, 20.488], [8.714, 5.206, 20.688], [4.83, 10.486, 22.646], [4.568, 7.011, 20.537], [1.92, 5.2, 19.22], [8.833, 10.486, 24.229], [7.69, 5.235, 24.657], [2.012, 1.738, 19.31], [10.132, 1.734, 24.599], [4.88, 5.235, 24.605], [2.108, 6.984, 22.839], [6.244, 1.737, 23.13], [3.447, 5.31, 20.767], [9.842, 7.08, 15.831], [3.582, 6.983, 24.231], [3.58, 3.484, 24.23], [9.86, 10.466, 20.535], [10.077, 6.982, 22.639], [4.88, 8.733, 24.602], [2.364, 8.932, 17.246], [2.437, 5.233, 24.651], [10.45, 9.686, 16.182], [5.953, 1.718, 21.04], [8.836, 6.984, 24.23], [7.69, 8.74, 24.656], [3.283, 6.746, 18.7], [4.507, 3.515, 20.538], [5.635, 7.471, 18.852], [4.829, 6.984, 22.646], [10.132, 5.232, 24.596], [4.829, 3.484, 22.647], [2.109, 3.485, 22.834], [10.132, 8.729, 24.598], [4.461, 7.64, 15.948], [0.673, 8.749, 21.0], [5.969, 8.731, 21.007], [3.398, 8.692, 20.632], [7.21, 8.791, 19.197], [0.711, 5.163, 20.91], [7.358, 6.987, 22.846], [7.175, 1.721, 19.446], [7.27, 5.031, 19.169], [0.698, 1.744, 20.979], [8.681, 8.743, 20.606], [8.392, 3.35, 19.006], [3.461, 1.709, 20.794], [2.659, 10.441, 14.975], [2.293, 5.647, 14.439], [6.139, 9.257, 15.135], [10.258, 3.676, 16.993], [0.499, 3.335, 18.946], [3.266, 0.064, 18.927], [2.221, 1.764, 17.236], [8.496, 0.099, 18.789], [0.732, 10.457, 19.071], [7.884, 0.203, 15.303], [1.304, 4.935, 17.254], [7.714, 8.748, 17.131], [1.511, 7.659, 15.379], [0.532, 3.475, 15.352], [4.706, 6.423, 17.249], [5.904, 3.365, 19.064], [3.399, 2.957, 14.587], [1.571, 0.918, 12.832], [8.229, 6.832, 16.532], [3.055, 3.508, 19.114], [9.028, 0.048, 16.722], [3.118, 0.175, 16.771], [2.455, 4.139, 15.432], [6.016, 0.019, 19.102], [8.871, 4.899, 16.924], [3.871, 4.904, 16.69]]}, "structure_after_r2SCAN": {"cell_angstrom": [10.5, 10.5, 30.0], "elements": "Si O Si Si Si O O O O Si O O Si O O O O O Si O O Si O O Si Si O Si O Si O O O O Si O O Si O Si O O O Si Si O Si Si Si O Si O O O Si O O O O O O O O Si O O O O O Si O O Hf O Hf O O O O O O Hf O O O Hf Hf O Hf O O Hf Hf Hf O O Hf O Hf O O Hf Hf Hf O Hf O O O Hf O O Hf Hf Hf O O O O O O Hf O O Hf O O O O O O O O O O Hf O O Hf Hf O O O O O O La Nb O O O O O O O O La O Nb O O O Nb O Nb Nb Nb O O O", "tags": "00001001110001000001110011011001110110111000011011000011100110111100100022121212221221212222211121112112212222112212212112211122222111111211111111111111111111111111111111", "positions_angstrom": [[8.664, 9.329, 6.337], [10.185, 8.838, 6.276], [7.684, 6.596, 6.19], [7.259, 2.282, 8.616], [7.829, 8.902, 11.715], [2.057, 10.131, 6.258], [5.978, 1.662, 7.822], [2.732, 5.472, 11.317], [4.382, 7.44, 12.045], [2.788, 2.373, 9.189], [9.453, 3.037, 5.343], [3.985, 9.291, 7.733], [4.941, 5.082, 6.363], [10.028, 10.316, 9.539], [10.035, 4.465, 7.592], [1.264, 8.725, 8.322], [8.048, 9.364, 7.857], [1.68, 3.224, 8.389], [7.469, 8.053, 8.657], [3.952, 9.942, 12.899], [3.572, 7.315, 9.579], [2.432, 10.2, 13.572], [6.226, 5.941, 5.847], [8.746, 0.332, 5.727], [5.258, 4.369, 9.288], [3.952, 6.398, 10.878], [8.416, 2.32, 7.501], [9.175, 0.763, 10.569], [4.142, 3.211, 9.444], [5.539, 1.998, 6.276], [4.389, 0.881, 6.006], [0.392, 6.24, 12.202], [9.936, 7.548, 9.895], [7.929, 1.483, 9.837], [3.386, 0.126, 7.048], [2.237, 1.902, 10.618], [0.523, 4.847, 10.053], [2.026, 5.938, 6.211], [8.444, 10.382, 11.706], [4.823, 8.996, 11.924], [6.738, 3.707, 9.192], [6.88, 1.986, 5.354], [7.811, 8.13, 5.589], [4.512, 8.522, 9.034], [0.859, 4.606, 8.506], [10.194, 1.762, 11.304], [1.2, 2.059, 11.844], [1.22, 8.806, 6.7], [1.208, 5.014, 11.519], [5.189, 5.405, 10.529], [9.922, 4.499, 5.963], [8.8, 5.603, 5.568], [1.813, 5.718, 7.812], [5.887, 7.891, 8.516], [10.35, 7.596, 11.534], [1.159, 3.619, 12.328], [6.39, 9.013, 12.525], [4.932, 5.23, 7.967], [3.539, 5.602, 5.745], [0.972, 8.777, 11.13], [4.971, 0.14, 16.827], [0.9, 5.006, 5.447], [4.772, 9.468, 10.366], [0.34, 8.91, 9.612], [7.545, 8.32, 10.249], [9.001, 7.984, 12.376], [4.967, 3.49, 6.052], [1.839, 7.519, 5.958], [1.566, 8.869, 13.587], [8.409, 1.913, 5.93], [7.998, 6.759, 7.805], [3.024, 1.074, 8.291], [6.329, 5.254, 23.471], [7.44, 3.504, 23.181], [4.676, 10.478, 20.863], [10.162, 10.501, 22.983], [8.742, 1.678, 21.195], [7.771, 1.755, 24.995], [6.576, 5.701, 17.661], [4.962, 1.751, 24.947], [10.161, 3.497, 22.979], [3.664, 10.501, 24.57], [0.827, 7.066, 19.413], [2.192, 10.5, 23.178], [7.442, 10.506, 23.181], [2.015, 8.782, 19.537], [1.077, 1.751, 23.46], [6.091, 5.35, 21.158], [1.079, 8.751, 23.463], [2.52, 8.752, 24.993], [2.519, 1.754, 24.986], [8.916, 3.501, 24.568], [1.078, 5.25, 23.461], [9.878, 3.452, 20.912], [7.307, 7.17, 15.421], [9.558, 1.918, 17.323], [6.329, 8.755, 23.469], [8.417, 6.937, 19.187], [9.886, 6.996, 20.824], [8.801, 5.242, 21.027], [4.913, 10.504, 22.987], [4.662, 7.027, 20.878], [2.021, 5.224, 19.551], [8.916, 10.503, 24.57], [7.773, 5.252, 24.997], [2.113, 1.748, 19.618], [10.214, 1.752, 24.939], [4.963, 5.253, 24.946], [2.191, 7.001, 23.179], [6.326, 1.754, 23.47], [3.53, 5.333, 21.105], [9.947, 7.137, 16.229], [3.665, 7.0, 24.571], [3.662, 3.501, 24.57], [9.957, 10.489, 20.87], [10.159, 7.0, 22.979], [4.962, 8.751, 24.943], [2.396, 8.955, 17.523], [2.52, 5.251, 24.992], [10.517, 9.792, 16.446], [6.042, 1.737, 21.379], [8.918, 7.002, 24.571], [7.772, 8.758, 24.996], [3.391, 6.764, 19.019], [4.592, 3.531, 20.876], [5.749, 7.462, 19.202], [4.911, 7.002, 22.986], [10.214, 5.249, 24.936], [4.911, 3.501, 22.988], [2.192, 3.503, 23.174], [10.214, 8.746, 24.939], [4.59, 7.711, 16.278], [0.773, 8.775, 21.326], [6.059, 8.749, 21.341], [3.487, 8.707, 20.949], [7.306, 8.813, 19.54], [0.798, 5.167, 21.241], [7.441, 7.005, 23.186], [7.277, 1.746, 19.799], [7.358, 5.062, 19.519], [0.8, 1.766, 21.307], [8.775, 8.766, 20.95], [8.48, 3.386, 19.368], [3.552, 1.712, 21.11], [2.779, 10.424, 15.162], [2.311, 5.754, 14.738], [6.237, 9.279, 15.35], [10.336, 3.686, 17.332], [0.586, 3.327, 19.267], [3.362, 0.063, 19.217], [2.322, 1.753, 17.529], [8.594, 0.117, 19.135], [0.822, 10.474, 19.396], [7.931, 0.252, 15.624], [1.411, 4.926, 17.596], [7.788, 8.791, 17.459], [1.536, 7.817, 15.555], [0.595, 3.518, 15.682], [4.804, 6.468, 17.56], [5.994, 3.395, 19.417], [3.396, 3.054, 14.856], [1.7, 1.014, 12.964], [8.32, 6.86, 16.881], [3.15, 3.524, 19.449], [9.074, 0.086, 17.04], [3.179, 0.167, 17.019], [2.499, 4.244, 15.731], [6.108, 0.044, 19.442], [8.972, 4.939, 17.294], [3.965, 4.972, 16.956]]}, "run_times": ["melt and quench of 2 cells with the learned potential PET-MAD, 64 runs (170 atoms): 2,543 to 5,488 s each on 4 vCPUs (AMD EPYC, Intel Xeon).", "r²SCAN relaxation, 128 runs (170 atoms): 110 to 845 s each on 16 vCPUs (AMD EPYC, Intel Xeon).", "HSE06 single point, 4 runs (170 atoms): 463 to 545 s each on 16 vCPUs (AMD EPYC)."]}